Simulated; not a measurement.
{"property": "core-level binding energies and their shifts (XPS)", "surface": "bare monoclinic ZrO₂(-111)", "species": "Si2H6 (disilane), after a reaction on the surface. It is split into SiH3 (bonded to the surface's O) and SiH3 (bonded to the surface's Zr). Within the adsorbate 1 Si–Si bond opened.", "structure_from": "r²SCAN+rVV10 in our DFT code relaxed it, after a search with a learned potential. That search was for the whole adsorbate and met this product on the way, so other products may lie lower, and the barrier to it wasn't calculated. In that functional it lies at -1.37 eV from the clean slab and the free adsorbate.", "series": ["Core levels of the products of the adsorption of Si2H6 on bare oxides, changing the oxide", "Core levels of the products of the adsorption of Si2H6 on monoclinic ZrO₂(-111), changing how the surface is ended"], "slab": "The slab was cut from the bulk crystal, with 3 trilayers, of which the lowest is held. Its back is bare and relaxed. Here its cell has 72 O, 36 Zr, 2 Si and 6 H in all, on 1.33 nm², which makes 0.75 of the added species per nm².", "definition": "A binding energy is the energy that takes one electron out of that atom's core shell, with the other electrons relaxed and the nuclei held, as in the main line of an X-ray photoelectron spectrum (XPS). It counts from the clean face's vacuum level, with the substrate's own lines held where they are on the clean face, as spectra are aligned in practice. A measured spectrum counts from the sample's Fermi level, and so lies several eV lower, so it's the distances between the lines here, the substrate's included, that compare with one. A shift is this line less the other, so that a positive one is a higher binding energy. Its initial-state part is the change in the depth of the shell's Kohn–Sham level without a hole, and its final-state part is the rest, which is negative where the hole is better screened. Satellites, multiplets and vibrations are left out.", "method": "Plane-wave PAW DFT in VASP 6.6.1, in r²SCAN, HSE06 and PBEsol, all on that one structure, with a cutoff of 450 eV, real-space projectors, Gaussian smearing of 0.05 eV, the Γ point, and the Coulomb kernel cut off across the vacuum. The PAW files are O, Zr_sv, Si_GW and H. Each energy is the difference of two self-consistent total energies, with and without the hole (ΔSCF). The hole is spherical and has no spin, and the rest of the core is frozen. The runs have no spin. The electron leaves the slab. Our own classical correction turns the thin slab, with a hole in every cell, into a thick solid with one hole. It treats the hole as a charge in a layered dielectric (after Komsa and Pasquarello, Phys. Rev. Lett. 110, 095505, 2013), whose permittivity is the slab's own answer to a field in r²SCAN. With a hole the bands' fillings are held, with few or no empty bands, so VASP's warnings of too few bands and of their order are expected. The energy is minimised until a step gains under 3 meV, or for at most 16 steps (twice, if those still gain over 30), in PBEsol from the ground state's orbitals, and then in each other functional from the last one's. That aims at the state which grows out of the ground state, though where the hole pulls an empty level down, electrons can drift into it. Charges are Bader's, from critic2, and count the hole's own. They're only a rough guide to a shift, since a hole makes its atom's basin swell, and the border between two atoms of one element moves easily. So a species' gain of Bader electrons overstates what the hole draws from the slab, most of all where its atom is bonded to the surface. A bond here is a distance within about 0.4 Å of the sum of two covalent radii. For H that is 0.3 Å, so a line's fragment may be named without an H that bridges to the surface.", "scale": "The calculation gives only differences, so each functional is made to match one measured line of each element, which no shift depends on: Si 2p3/2 at 107.1 eV in SiH4 gas (our estimate from the 107.3 eV that Ozaki et al., 2016 give for Si 2p, which we take for the doublet's centre); Zr 3d5/2 at 178.8 eV from the Fermi level in zirconium (as given by the X-Ray Data Booklet), with HSE06 made to match r²SCAN on ZrCl4 gas instead; O 1s at 539.9 eV in H2O gas (as given by Ozaki et al., 2016). ", "known_errors": "Our lab check was on OH, water and small molecules on oxides, half of them on TiO₂. r²SCAN missed 14 measured shifts between two lines of one element in one sample by 0.30 eV on average, or 11% of their mean size (HSE06 by 0.31 eV and PBEsol by 0.29 eV), and by 1.1 at most, and had the right sign in 14 of the 14 of 0.2 eV or more. It missed 4 distances between lines of unlike elements by 0.34 eV on average, or 0.16% (HSE06 by 0.26 eV and PBEsol by 0.53 eV), and by 0.5 at most. That met our own marks. It had no case like this one, with such a species on this sort of substrate, so these values' errors may be larger. A transition metal's own line in a compound is less sure: r²SCAN missed 6 measured shifts of Ti, Cr, Fe and Co between gases by 0.45 eV on average, or 18% (HSE06 by 0.30 eV). The scale of Zr is set in a metallic crystal, and carries over to other materials less well. On such scales r²SCAN's binding energies of gases were off from measurements by -0.1 to +0.1 eV for Sn, -1.2 to -0.3 eV for Ti, -1.1 to -0.3 eV for Cr, +0.3 to +0.4 eV for Fe and +0.2 to +0.9 eV for Co (at most 0.3%), and no other element was tested. A distance between such a line and another element's has that error too, and shifts between like compounds should be surer. On the molecules by which we chose the PAW files, r²SCAN's shifts differed on average from those of all-electron PySCF, whose whole core relaxes, by 0.18 eV for Si (7%; 6 molecules; 0.11 eV in the final-state part alone), 0.05 eV for Zr (2%; 4 molecules; 0.05 eV in the final-state part alone) and 0.03 eV for O (2%; 8 molecules; 0.05 eV in the final-state part alone). In tests on a few insulators and semiconductors, a line moved by 0.03 eV on average and 0.16 at most with the holes twice as far apart, at the same coverage (21 holes, in PBEsol); by 0.03 eV on average and 0.10 at most with a thicker slab (9 holes, in PBEsol); by 0.01 eV on average and 0.08 at most with a finer k-mesh (15 holes, in PBEsol); by 0.03 eV on average and 0.13 at most with a cutoff of 600 eV and exact projectors (9 holes, in r²SCAN). Between our thin slabs of one compound, the distance of the substrate's own lines from each other varies by up to about 0.4 eV (0.7 in SrTiO₃). No shift of a surface species from a free molecule was checked against measurements, and such a one also has the error of the face's vacuum level. The lines are for this coverage, and include the field of the species in the other cells. In three PBEsol tests outside metals, a quarter of the coverage moved a line by 0.14 to 0.37 eV, or 14 to 27% of the species' change to the vacuum level. A line also depends on its structure: bonds 0.02 Å shorter moved one molecule's Hf 4f by 0.22 eV.", "substrate": {"about": "Its own lines are of a hole on one atom near the clean slab's middle, which is only 4 Å under its outermost atoms, moved by their initial-state shifts to the mean of that element's atoms there.", "binding_energy_eV": {"Zr 3d5/2": {"r²SCAN": 186.73, "HSE06": 186.76, "PBEsol": 186.43}, "O 1s": {"r²SCAN": 535.15, "HSE06": 535.18, "PBEsol": 535.34}}, "standard_deviation_of_those_atoms'_levels_in_r²SCAN_eV": {"Zr": 0.09, "O": 0.29}, "electronic_permittivity_in_the_slab's_middle_in_r²SCAN": 4.9, "change_of_the_vacuum_level_from_the_clean_face's_in_r²SCAN_eV": 0.22}, "lines": [{"line": "Si 2p3/2", "atom": "Si1", "which_is": "Si in SiH3, bonded to 3 H, and to 2 Zr of the surface", "atoms_like_it_with_itself": 1, "bond_lengths_ang": {"H": [1.5, 1.5, 1.56], "surface Zr": [2.85, 3.2]}, "height_over_the_clean_face's_outermost_heavy_atom_ang": 1.4, "binding_energy_eV": {"r²SCAN": 104.19, "HSE06": 104.28, "PBEsol": 104.31}, "shifts": [{"from": "free Si2H6's Si bonded to 3 H and Si", "eV": {"r²SCAN": -2.39, "HSE06": -2.32, "PBEsol": -2.31}, "initial-state_part_in_r²SCAN_eV": -0.67, "final-state_part_in_r²SCAN_eV": -1.72}], "in_r²SCAN": {"bader_charge_without_and_with_the_hole_e": [1.48, 0.95], "species'_gain_of_bader_electrons_with_the_hole": 0.37, "correction_for_the_hole's_images_already_included_eV": 2.48}}, {"line": "Si 2p3/2", "atom": "Si2", "which_is": "Si in SiH3, bonded to 3 H, and to O of the surface", "atoms_like_it_with_itself": 1, "bond_lengths_ang": {"H": [1.48, 1.49, 1.5], "surface O": [1.64]}, "height_over_the_clean_face's_outermost_heavy_atom_ang": 1.5, "binding_energy_eV": {"r²SCAN": 106.19, "HSE06": 106.25, "PBEsol": 106.11}, "shifts": [{"from": "free Si2H6's Si bonded to 3 H and Si", "eV": {"r²SCAN": -0.39, "HSE06": -0.35, "PBEsol": -0.52}, "initial-state_part_in_r²SCAN_eV": 0.61, "final-state_part_in_r²SCAN_eV": -1.0}], "in_r²SCAN": {"bader_charge_without_and_with_the_hole_e": [2.77, 2.16], "species'_gain_of_bader_electrons_with_the_hole": 0.3, "correction_for_the_hole's_images_already_included_eV": 2.53}}, {"line": "Zr 3d5/2", "atom": "Zr3", "which_is": "surface Zr bonded to 6 O and H, and to Si of the species", "atoms_like_it_with_itself": 1, "bond_lengths_ang": {"O": [2.07, 2.14, 2.14, 2.15, 2.18, 2.19], "H": [2.19], "species Si": [3.2]}, "height_over_the_clean_face's_outermost_heavy_atom_ang": -1.3, "doubt": "Its energy was slow to settle, probably as electrons drifted into a level that the hole pulls down. So every functional's value may include some or all of that transfer, and a measured line may be split, or lie higher. ", "binding_energy_eV": {"r²SCAN": 186.71, "HSE06": 186.76, "PBEsol": 186.38}, "shifts": [{"from": "the substrate's own line", "eV": {"r²SCAN": -0.02, "HSE06": -0.01, "PBEsol": -0.05}, "initial-state_part_in_r²SCAN_eV": 0.05, "final-state_part_in_r²SCAN_eV": -0.07}], "in_r²SCAN": {"bader_charge_without_and_with_the_hole_e": [2.61, 2.61], "correction_for_the_hole's_images_already_included_eV": 2.21}}, {"line": "O 1s", "atom": "O4", "which_is": "surface O bonded to 2 Zr, and to Si of the species", "atoms_like_it_with_itself": 1, "bond_lengths_ang": {"Zr": [2.19, 2.24], "species Si": [1.64]}, "height_over_the_clean_face's_outermost_heavy_atom_ang": 0.1, "binding_energy_eV": {"r²SCAN": 536.0, "HSE06": 535.99, "PBEsol": 536.1}, "shifts": [{"from": "the substrate's own line", "eV": {"r²SCAN": 0.85, "HSE06": 0.81, "PBEsol": 0.77}, "initial-state_part_in_r²SCAN_eV": 0.08, "final-state_part_in_r²SCAN_eV": 0.77}], "in_r²SCAN": {"bader_charge_without_and_with_the_hole_e": [-1.52, -0.9], "correction_for_the_hole's_images_already_included_eV": 2.35}}, {"line": "Zr 3d5/2", "atom": "Zr5", "which_is": "surface Zr bonded to 6 O, and to Si of the species", "atoms_like_it_with_itself": 1, "bond_lengths_ang": {"O": [2.12, 2.12, 2.13, 2.19, 2.24, 2.3], "species Si": [2.85]}, "height_over_the_clean_face's_outermost_heavy_atom_ang": -0.9, "binding_energy_eV": {"r²SCAN": 186.32, "HSE06": 186.3, "PBEsol": 186.06}, "shifts": [{"from": "the substrate's own line", "eV": {"r²SCAN": -0.41, "HSE06": -0.46, "PBEsol": -0.36}, "initial-state_part_in_r²SCAN_eV": -0.24, "final-state_part_in_r²SCAN_eV": -0.17}], "in_r²SCAN": {"bader_charge_without_and_with_the_hole_e": [2.53, 2.44], "correction_for_the_hole's_images_already_included_eV": 2.27}}], "agreement_of_the_functionals": {"shifts_whose_sign_they_agree_on": 4, "shifts_whose_sign_they_disagree_on": 0, "other_shifts_within_0.1_eV_of_zero_in_one_or_more": 1, "their_mean_span": "0.10 eV, or 12% of the shifts' mean size"}, "clean_face's_top_atoms'_binding_energies_in_r²SCAN_eV": ["O bonded to 2 Zr, 0.0 Å deep: 534.21", "Zr bonded to 6 O, 1.4 Å deep: 186.75", "O bonded to 3 Zr, 0.4 Å deep: 534.88", "Zr bonded to 7 O, 1.4 Å deep: 186.50", "O bonded to 4 Zr, 2.1 Å deep: 535.05", "O bonded to 3 Zr, 0.9 Å deep: 534.73", "O bonded to 3 Zr, 2.5 Å deep: 534.99"], "structure": {"about": "In Å, with z along the outward normal. The atoms with lines are numbered, and the rest of the species and the slab's nearest atoms follow.", "cell_ang": [[11.97, 0.0, 0.0], [-4.981, 11.115, 0.0], [0.0, 0.0, 22.0]], "atoms": ["Si1 0.00 0.00 0.00", "Si2 4.04 0.32 0.07", "Zr3 -1.33 -0.97 -2.75", "O4 3.39 -0.33 -1.28", "Zr5 1.61 0.61 -2.27", "H 4.67 -0.71 0.92", "H 5.08 1.33 -0.30", "H 2.99 1.04 0.84", "H -1.31 -0.61 -0.58", "H -0.64 0.89 1.02", "H 0.47 -1.21 0.75", "O -3.29 -1.49 -2.36", "O 2.69 -0.34 -3.83", "O 3.04 2.18 -2.31", "O -0.11 0.62 -3.51", "O -0.97 -2.99 -3.35", "O 0.68 -1.49 -2.16", "O -2.52 0.86 -2.68", "O -1.73 -1.03 -4.90", "Zr 4.43 -1.26 -2.96", "O 0.60 2.52 -1.93", "O 6.88 2.34 -1.99", "O 3.22 -2.86 -2.47", "Zr 4.97 2.73 -2.82", "O 6.22 -1.27 -1.85", "O 5.39 0.72 -3.36", "Zr -0.60 -2.88 -5.44", "Zr 1.81 4.02 -2.58", "Zr -4.52 0.28 -2.58", "Zr -0.43 0.57 -5.69", "Zr -1.30 2.54 -2.85", "Zr 1.15 -3.45 -2.58", "O 0.69 -1.30 -5.63"]}, "run_times": ["the ground state of a slab in VASP, in PBEsol and then r²SCAN and then HSE06, with its answer to a field (116 atoms): 4,402 s on 16 vCPUs (AMD EPYC).", "a core hole of a slab in VASP, in PBEsol and then r²SCAN and then HSE06, 5 runs (116 atoms): 1,276 to 2,484 s each on 16 vCPUs (AMD EPYC, Intel Xeon)."]}